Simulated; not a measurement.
{"formula": "Y3BiTe2", "space_group": "Immm", "property": "orbital make-up of the electronic states", "method": {"name": "r²SCAN+rVV10, with Löwdin's projections of the states", "program": "our DFT code", "known_error": "In our tests on 61 crystals, our DFT code and VASP agreed within 0.05 eV on a centre and 1 point on a share nine times in ten, but another choice of orbitals often changes a share by 10 to 60% of itself, and typically moves a centre by 0.1 eV, or by 0.3 for an early metal's d and 0.7 for a metal's p."}, "notes": ["Our DFT code projects the states on free atoms' orbitals, made orthogonal by Löwdin's method, and our own script averages over energy, so counts and shares are approximate.", "A shell's centre is the mean energy of the middle 80% of its filled states, over all its element's atoms, and its marks are the means around their 10% and 90% points. Its count includes its share of the bonds, so a formally empty shell has one too.", "Energies are from the Fermi level, and states are counted down to −17 eV. A shell may have gaps between its marks, so its centre is a mean and needn't be a level. Weight in a distant band can pull a mark far out, and the centre too.", "Densities of states are of both spins, and are converged to about 5%, except beside narrow peaks and in dips. Those at the Fermi level are averaged over about 0.1 eV, so beside a steep edge they take in its tail.", "The rest of the states lies in shells that aren't named, such as most elements' outer s, or in no orbital, as between the atoms. Most metals' empty p shells aren't projected on, so their neighbours' counts and shares take in part of that weight.", "The d shell of Y is wide enough to take in part of the neighbours' states, so its weight in the filled states and at the Fermi level can be too high.", "These states are calculated without spin–orbit coupling, which would split Bi 6p and Te 5p."], "structure": {"cell": {"a": 4.393, "b": 6.191, "c": 13.088}, "sites": [["Y", "2a", 0, 0, 0], ["Y", "4i", 0, 0, 0.3333], ["Bi", "2d", 0.5, 0, 0.5], ["Te", "4j", 0.5, 0, 0.1665]], "relaxed_in": "r²SCAN+rVV10", "starting_structure": "a calculated one from the Alexandria database"}, "values": {"filled_shells": {"Y 4d": {"electrons_per_atom": 2.2, "centre_eV": null, "lower_mark_eV": null, "upper_mark_eV": -0.3}, "Bi 6s": {"electrons_per_atom": 1.6, "centre_eV": -11.68, "lower_mark_eV": -11.8, "upper_mark_eV": -11.3}, "Bi 6p": {"electrons_per_atom": 3.9, "centre_eV": -3.06, "lower_mark_eV": -4.8, "upper_mark_eV": -2.2}, "Te 5s": {"electrons_per_atom": 1.6, "centre_eV": -12.95, "lower_mark_eV": -13.3, "upper_mark_eV": -12.6}, "Te 5p": {"electrons_per_atom": 4.5, "centre_eV": -4.67, "lower_mark_eV": -5.7, "upper_mark_eV": -3.4}}, "states_at_the_fermi_level_per_eV_per_atom": 0.47, "mean_states_per_eV_per_atom_in_ranges_from_the_fermi_level": {"−1.5 to 0 eV": 0.22, "−0.3 to 0 eV": 0.41, "0 to 0.3 eV": 0.54, "0 to 1.5 eV": 0.87}, "shares_at_the_fermi_level_percent": {"Y 4d": 84, "Te 5p": 5, "Bi 6p": 4, "the rest": 7}, "states_at_the_fermi_level_per_eV_per_atom_of_its_element": {"Y 4d": 0.79, "Bi 6s": 0.007, "Bi 6p": 0.11, "Te 5s": 0.006, "Te 5p": 0.07}}, "ground_state": {"method": "r²SCAN+rVV10", "program": "our DFT code", "energy_above_hull_meV_per_atom": 14, "magnetic_order": "none"}, "notes_on_the_results": {"notes": ["Part of Y 4d lies far down, among the s bands, which pull its lower mark down to −9.1 eV, and can pull its centre too, which comes out at −3.30 eV, so neither is given as a value.", "Within 1.5 eV of the Fermi level the density of states, per eV and atom and averaged over about 0.1 eV, is highest (1.51) at the upper end of that range. Within 1.5 eV of the Fermi level it is lowest (0.042) at the lower end of that range."]}, "run_times": {"this_property": ["Our DFT code, r²SCAN+rVV10 single point with density of states (6 atoms, 9×9×9 k-mesh, 16×16×16 k-mesh for the density of states): 40 s on 16 vCPUs (AMD EPYC)."]}}